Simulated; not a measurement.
{"material": "amorphous Ti₀.₈Al₀.₂O₁.₉ on GaAs", "family": "amorphous insulators on silicon, germanium and other cubic channels", "design": {"channel": "GaAs", "host": "Ti", "guest": "Al", "share": 0.2, "nitrogen": 0}, "what": "one periodic stack of amorphous Ti₀.₈Al₀.₂O₁.₉ and GaAs(001), with two interfaces", "formula": "Al10Ga48Ti40As40O107", "method": "A stack is periodic, with two abrupt interfaces on GaAs(001), and has no native oxide, interlayer, hydrogen or fixed charge. Both of the channel's faces end in Ga. The insulator has just enough extra anions to take the electrons of the faces' cut bonds. The insulator was melted and quenched between the faces by the learned potential PET-MAD, with every mass set to 25 u, under restraints that keep the channel whole, its back bonds free of anions, the anions apart and the film unpolarised. Then r²SCAN relaxed it for up to about eight steps at one k-point, with the channel's inner planes held, and lined up the two sides by the potentials at their atoms. The insulator's edges are medians over 6 cells of the glass alone, which PET-MAD quenched and r²SCAN relaxed. They are from PBE0 with 1/ε∞ of exact exchange, in one snapshot of PET-MAD's zero-point and 300 K vibrations. The channel's edges are HSE06's at r²SCAN's lattice, with the valence edge raised as spin–orbit coupling raises r²SCAN's. The code is our DFT code, but for the channel's lattice and spin–orbit shift and the glass's ε∞, which are VASP's.", "check_against_measurements": {"summary": "This method failed its check, against internal photoemission from one group on 12 channels and photoemission from seven groups on silicon. Between channels, a change in the insulator's conduction edge over the channel's valence edge was 0.68 eV off (root mean square), where 0.5 was allowed and predicting no change gives 0.70. A change of insulator was 0.69 eV off for electrons, against 0.64, and 0.87 for holes, against 0.92. Without silica, both were about twice as far off as predicting no change. Against internal photoemission, the conduction edges of insulators other than silica lay 0.5 eV too low on silicon, on average, and 0.5 eV too high on germanium. Barriers for holes were 0.7 eV too high on average, and Al₂O₃'s and HfO₂'s on silicon 0.9 to 2.3 eV too high. Nine of the alloy channels weren't compared, SiGe among them. The channel's gap, which the barrier for electrons subtracts, is unchecked, as are the density, the permittivity and the bonds.", "properties": {}}, "caveats": ["The potential feels no long-range field, and it sets where the ions near the interface end up, and so the interface's dipole. Melting eight pairs again in r²SCAN moved their mean barriers by up to 0.7 eV, and the standard errors leave that out.", "A stack has a gap if r²SCAN gives it over 0.3 eV at its one k-point. The others are averaged in, and the mean is unsound if they are the majority.", "By our own rule, a cell is partly crystallised if its cations' strongest Bragg peak is over half a perfect crystal's. Glassy ones have 0.15 to 0.4 of it, and some lie between.", "The hybrid's gaps of these glasses can miss those of real films by about 2 eV either way. Silica's is 9.9 eV against a measured 8.9 (Afanas'ev and Stesmans, 2000)."], "this_stack": {"electron_barrier_ev": 0.542, "hole_barrier_ev": 2.945, "r2scan_gap_at_one_k_point_ev": 1.078}, "mean_of_all_stacks": {"electron_barrier_ev": 0.835, "hole_barrier_ev": 2.652, "percent_with_a_gap": 100.0}, "partly_crystallised": false, "strongest_bragg_peak_of_the_cations": 0.181, "mean_atom_of_the_channel_faces": {"bonds_to_insulator_anions": 2.0, "bonds_to_insulator_cations": 0.125, "bonds_along_the_face": 0.0, "share_with_under_four_bonds": 0.0}, "largest_force_left_ev_angstrom": 0.084, "quench_ps": 13.8, "structure_from_learned_potential": {"lattice_angstrom": [[11.336, 0.0, 0.0], [0.0, 11.336, 0.0], [0.0, 0.0, 32.719]], "sites_fractional": [["Ga", 0.019, 0.0242, 0.4373], ["Ga", 0.2161, 0.2407, 0.4462], ["Ga", 0.9735, 0.4692, 0.4268], ["Ga", 0.2672, 0.7441, 0.4388], ["Ga", 0.5341, 0.04, 0.4395], ["Ga", 0.7562, 0.2396, 0.4212], ["Ga", 0.509, 0.5032, 0.4257], ["Ga", 0.7133, 0.7168, 0.4324], ["As", 0.1303, 0.3698, 0.3912], ["As", 0.3732, 0.1359, 0.3997], ["As", 0.1326, 0.8748, 0.3971], ["As", 0.3797, 0.6311, 0.3879], ["As", 0.6282, 0.3725, 0.3848], ["As", 0.8891, 0.1166, 0.385], ["As", 0.6219, 0.8799, 0.3939], ["As", 0.8695, 0.6247, 0.3904], ["Ga", 0.0046, 0.2524, 0.3452], ["Ga", 0.2537, 0.0004, 0.3516], ["Ga", 0.0055, 0.7552, 0.3497], ["Ga", 0.2519, 0.5025, 0.3475], ["Ga", 0.4936, 0.2468, 0.3476], ["Ga", 0.751, 0.9958, 0.3469], ["Ga", 0.5021, 0.7557, 0.3464], ["Ga", 0.752, 0.5014, 0.3446], ["As", 0.125, 0.125, 0.3032], ["As", 0.375, 0.375, 0.3032], ["As", 0.125, 0.625, 0.3032], ["As", 0.375, 0.875, 0.3032], ["As", 0.625, 0.125, 0.3032], ["As", 0.875, 0.375, 0.3032], ["As", 0.625, 0.625, 0.3032], ["As", 0.875, 0.875, 0.3032], ["Ga", 0.0, 0.0, 0.2599], ["Ga", 0.25, 0.25, 0.2599], ["Ga", 0.0, 0.5, 0.2599], ["Ga", 0.25, 0.75, 0.2599], ["Ga", 0.5, 0.0, 0.2599], ["Ga", 0.75, 0.25, 0.2599], ["Ga", 0.5, 0.5, 0.2599], ["Ga", 0.75, 0.75, 0.2599], ["As", 0.125, 0.375, 0.2166], ["As", 0.375, 0.125, 0.2166], ["As", 0.125, 0.875, 0.2166], ["As", 0.375, 0.625, 0.2166], ["As", 0.625, 0.375, 0.2166], ["As", 0.875, 0.125, 0.2166], ["As", 0.625, 0.875, 0.2166], ["As", 0.875, 0.625, 0.2166], ["Ga", 0.0, 0.25, 0.1732], ["Ga", 0.25, 0.0, 0.1732], ["Ga", 0.0, 0.75, 0.1732], ["Ga", 0.25, 0.5, 0.1732], ["Ga", 0.5, 0.25, 0.1732], ["Ga", 0.75, 0.0, 0.1732], ["Ga", 0.5, 0.75, 0.1732], ["Ga", 0.75, 0.5, 0.1732], ["As", 0.125, 0.125, 0.1299], ["As", 0.375, 0.375, 0.1299], ["As", 0.125, 0.625, 0.1299], ["As", 0.375, 0.875, 0.1299], ["As", 0.625, 0.125, 0.1299], ["As", 0.875, 0.375, 0.1299], ["As", 0.625, 0.625, 0.1299], ["As", 0.875, 0.875, 0.1299], ["Ga", 0.9983, 0.0036, 0.0867], ["Ga", 0.2453, 0.251, 0.0863], ["Ga", 0.0003, 0.5046, 0.0846], ["Ga", 0.247, 0.7471, 0.0859], ["Ga", 0.5035, 0.0006, 0.0849], ["Ga", 0.7464, 0.2506, 0.0861], ["Ga", 0.498, 0.5048, 0.0869], ["Ga", 0.7459, 0.7567, 0.083], ["As", 0.1269, 0.3785, 0.041], ["As", 0.3706, 0.1259, 0.0451], ["As", 0.1228, 0.8788, 0.0445], ["As", 0.3751, 0.6255, 0.0424], ["As", 0.6193, 0.3779, 0.0442], ["As", 0.8746, 0.1291, 0.042], ["As", 0.63, 0.8892, 0.0371], ["As", 0.8763, 0.6321, 0.0392], ["Ga", 0.9803, 0.2734, 0.0001], ["Ga", 0.2748, 0.9789, 0.0024], ["Ga", 0.9842, 0.7838, 0.9976], ["Ga", 0.2772, 0.4778, 0.9982], ["Ga", 0.4831, 0.2581, 0.0021], ["Ga", 0.7766, 0.007, 0.9896], ["Ga", 0.4781, 0.7756, 0.0001], ["Ga", 0.7591, 0.4845, 0.0019], ["O", 0.5357, 0.7409, 0.7434], ["Ti", 0.9509, 0.0939, 0.745], ["Ti", 0.4256, 0.8872, 0.5194], ["O", 0.7085, 0.457, 0.6319], ["O", 0.9541, 0.8268, 0.8513], ["O", 0.9061, 0.9872, 0.7842], ["O", 0.0012, 0.0619, 0.5699], ["Ti", 0.2623, 0.2042, 0.6243], ["O", 0.0099, 0.3251, 0.5406], ["Ti", 0.7924, 0.3174, 0.645], ["O", 0.833, 0.1414, 0.8457], ["O", 0.8798, 0.3893, 0.9779], ["O", 0.2814, 0.6784, 0.7318], ["Al", 0.64, 0.1406, 0.9256], ["Ti", 0.5932, 0.9143, 0.8624], ["O", 0.349, 0.543, 0.6784], ["Al", 0.1652, 0.3399, 0.5414], ["O", 0.5353, 0.6884, 0.9579], ["O", 0.4315, 0.5975, 0.6034], ["Ti", 0.4225, 0.3287, 0.7609], ["O", 0.6138, 0.5996, 0.4543], ["O", 0.5596, 0.29, 0.7384], ["Ti", 0.1755, 0.7987, 0.7479], ["Al", 0.9307, 0.1981, 0.5607], ["O", 0.6301, 0.7613, 0.6156], ["Ti", 0.8681, 0.8379, 0.9133], ["O", 0.4368, 0.2811, 0.8126], ["Ti", 0.1096, 0.7822, 0.8359], ["Ti", 0.8813, 0.3718, 0.502], ["O", 0.3392, 0.0836, 0.8379], ["Ti", 0.1494, 0.2844, 0.7531], ["O", 0.1415, 0.6417, 0.8524], ["O", 0.3769, 0.355, 0.9753], ["O", 0.7506, 0.7413, 0.487], ["O", 0.7152, 0.5135, 0.9475], ["O", 0.8852, 0.8191, 0.5567], ["O", 0.2008, 0.6225, 0.4647], ["Ti", 0.8672, 0.4409, 0.9211], ["O", 0.3759, 0.2449, 0.8897], ["O", 0.1196, 0.1157, 0.7503], ["O", 0.5512, 0.0452, 0.8942], ["Al", 0.9152, 0.6794, 0.7162], ["O", 0.8087, 0.672, 0.6741], ["Al", 0.9489, 0.9233, 0.5915], ["O", 0.586, 0.6281, 0.6832], ["O", 0.245, 0.0085, 0.6065], ["O", 0.6573, 0.2252, 0.811], ["O", 0.5303, 0.0076, 0.4962], ["O", 0.6285, 0.2518, 0.8846], ["O", 0.4911, 0.9621, 0.5843], ["O", 0.9431, 0.382, 0.6592], ["O", 0.2453, 0.5086, 0.9446], ["Ti", 0.1253, 0.9185, 0.9236], ["Ti", 0.1877, 0.5745, 0.6931], ["Ti", 0.3942, 0.9775, 0.6298], ["O", 0.9003, 0.9717, 0.4708], ["O", 0.199, 0.8867, 0.8728], ["O", 0.0677, 0.8386, 0.6093], ["O", 0.7341, 0.9461, 0.5304], ["Ti", 0.4387, 0.6163, 0.7211], ["O", 0.2201, 0.3948, 0.8737], ["O", 0.5748, 0.1735, 0.9703], ["Ti", 0.7054, 0.0891, 0.5112], ["O", 0.4682, 0.486, 0.9049], ["Ti", 0.3008, 0.5045, 0.6159], ["O", 0.7328, 0.8928, 0.8185], ["O", 0.6703, 0.9091, 0.6923], ["O", 0.3029, 0.2418, 0.732], ["Ti", 0.3939, 0.4096, 0.5132], ["O", 0.0204, 0.2016, 0.9518], ["O", 0.8192, 0.9488, 0.6199], ["O", 0.8359, 0.2038, 0.5162], ["O", 0.3817, 0.0497, 0.6809], ["O", 0.1896, 0.212, 0.5727], ["Ti", 0.4702, 0.1278, 0.557], ["O", 0.5804, 0.0366, 0.821], ["O", 0.5529, 0.7812, 0.5403], ["Ti", 0.7075, 0.8053, 0.5666], ["O", 0.1047, 0.6498, 0.5466], ["Al", 0.8886, 0.5129, 0.7967], ["O", 0.1988, 0.2997, 0.8021], ["O", 0.918, 0.0275, 0.6974], ["O", 0.9094, 0.5416, 0.7421], ["O", 0.2352, 0.33, 0.4936], ["O", 0.2423, 0.8466, 0.799], ["O", 0.1691, 0.1521, 0.6676], ["O", 0.7729, 0.4683, 0.8704], ["Ti", 0.245, 0.2309, 0.855], ["O", 0.3318, 0.0391, 0.5314], ["O", 0.4353, 0.4921, 0.7547], ["O", 0.9937, 0.494, 0.4835], ["O", 0.0365, 0.7757, 0.781], ["O", 0.7825, 0.3939, 0.7954], ["O", 0.1256, 0.4363, 0.7179], ["O", 0.9902, 0.7445, 0.4778], ["Ti", 0.9441, 0.401, 0.7124], ["Ti", 0.3398, 0.4047, 0.9178], ["Ti", 0.6916, 0.6117, 0.6412], ["O", 0.4156, 0.16, 0.6093], ["Ti", 0.7494, 0.0672, 0.8069], ["O", 0.8298, 0.65, 0.8155], ["O", 0.9804, 0.9834, 0.9085], ["O", 0.0591, 0.7889, 0.9463], ["Ti", 0.463, 0.7503, 0.5956], ["O", 0.8656, 0.2892, 0.8977], ["O", 0.6661, 0.1399, 0.4547], ["Ti", 0.8817, 0.8362, 0.4993], ["O", 0.0694, 0.6935, 0.7064], ["O", 0.1929, 0.0198, 0.9557], ["Ti", 0.8692, 0.8207, 0.8016], ["O", 0.9777, 0.271, 0.7442], ["O", 0.8547, 0.6811, 0.9054], ["O", 0.8568, 0.8675, 0.9726], ["O", 0.6279, 0.1506, 0.5533], ["O", 0.7552, 0.4585, 0.5118], ["Al", 0.7701, 0.6263, 0.8646], ["O", 0.7826, 0.1434, 0.7546], ["O", 0.8148, 0.7705, 0.7444], ["O", 0.7815, 0.3556, 0.7102], ["O", 0.3678, 0.8704, 0.9794], ["O", 0.2875, 0.3533, 0.6355], ["O", 0.3672, 0.831, 0.4739], ["Ti", 0.7558, 0.3034, 0.8518], ["O", 0.6261, 0.6675, 0.8753], ["Ti", 0.5836, 0.589, 0.9214], ["O", 0.4513, 0.8563, 0.8531], ["O", 0.7275, 0.8808, 0.8972], ["O", 0.332, 0.7915, 0.5613], ["O", 0.3992, 0.8214, 0.6412], ["O", 0.1982, 0.9226, 0.7167], ["Ti", 0.9678, 0.1514, 0.9055], ["O", 0.1154, 0.1267, 0.4639], ["Ti", 0.5044, 0.1698, 0.849], ["O", 0.136, 0.8996, 0.5337], ["Ti", 0.1604, 0.7774, 0.5701], ["Al", 0.0766, 0.6264, 0.4947], ["O", 0.8468, 0.2594, 0.5992], ["O", 0.4272, 0.4085, 0.4601], ["O", 0.0104, 0.4613, 0.8209], ["Al", 0.0984, 0.4924, 0.863], ["O", 0.8666, 0.3437, 0.4463], ["O", 0.2675, 0.4492, 0.5601], ["Ti", 0.2459, 0.081, 0.7083], ["Ti", 0.7116, 0.2927, 0.7564], ["Al", 0.3202, 0.928, 0.8398], ["O", 0.0061, 0.4865, 0.9069], ["O", 0.1058, 0.1729, 0.874], ["Ti", 0.7763, 0.0164, 0.6677], ["O", 0.7281, 0.6456, 0.5618], ["O", 0.4404, 0.2715, 0.5333], ["O", 0.7795, 0.0892, 0.9406], ["O", 0.1718, 0.5797, 0.6361], ["Ti", 0.6676, 0.7642, 0.7141], ["Ti", 0.6536, 0.5875, 0.514], ["O", 0.5155, 0.5208, 0.526], ["O", 0.7308, 0.1658, 0.6611], ["Ti", 0.1829, 0.0382, 0.5561]]}, "structure_after_r2scan": {"lattice_angstrom": [[11.336, 0.0, 0.0], [0.0, 11.336, 0.0], [0.0, 0.0, 32.719]], "sites_fractional": [["Ga", 0.015, 0.018, 0.4414], ["Ga", 0.2124, 0.2282, 0.4478], ["Ga", 0.9725, 0.4672, 0.4272], ["Ga", 0.2616, 0.7353, 0.4352], ["Ga", 0.5345, 0.0341, 0.4374], ["Ga", 0.7556, 0.2395, 0.4209], ["Ga", 0.5086, 0.507, 0.4258], ["Ga", 0.7134, 0.7125, 0.4385], ["As", 0.1277, 0.363, 0.3926], ["As", 0.3707, 0.1309, 0.4002], ["As", 0.1284, 0.8741, 0.3978], ["As", 0.3801, 0.629, 0.3859], ["As", 0.626, 0.3724, 0.3858], ["As", 0.8923, 0.1151, 0.3869], ["As", 0.6256, 0.874, 0.3955], ["As", 0.8659, 0.6238, 0.3926], ["Ga", 0.0036, 0.251, 0.3451], ["Ga", 0.2509, 0.9986, 0.3512], ["Ga", 0.0017, 0.7539, 0.35], ["Ga", 0.2503, 0.498, 0.3474], ["Ga", 0.4916, 0.2463, 0.3478], ["Ga", 0.752, 0.994, 0.3478], ["Ga", 0.504, 0.7564, 0.346], ["Ga", 0.7512, 0.5012, 0.3451], ["As", 0.125, 0.125, 0.3032], ["As", 0.375, 0.375, 0.3032], ["As", 0.125, 0.625, 0.3032], ["As", 0.375, 0.875, 0.3032], ["As", 0.625, 0.125, 0.3032], ["As", 0.875, 0.375, 0.3032], ["As", 0.625, 0.625, 0.3032], ["As", 0.875, 0.875, 0.3032], ["Ga", 0.0, 0.0, 0.2599], ["Ga", 0.25, 0.25, 0.2599], ["Ga", 0.0, 0.5, 0.2599], ["Ga", 0.25, 0.75, 0.2599], ["Ga", 0.5, 0.0, 0.2599], ["Ga", 0.75, 0.25, 0.2599], ["Ga", 0.5, 0.5, 0.2599], ["Ga", 0.75, 0.75, 0.2599], ["As", 0.125, 0.375, 0.2166], ["As", 0.375, 0.125, 0.2166], ["As", 0.125, 0.875, 0.2166], ["As", 0.375, 0.625, 0.2166], ["As", 0.625, 0.375, 0.2166], ["As", 0.875, 0.125, 0.2166], ["As", 0.625, 0.875, 0.2166], ["As", 0.875, 0.625, 0.2166], ["Ga", 0.0, 0.25, 0.1732], ["Ga", 0.25, 0.0, 0.1732], ["Ga", 0.0, 0.75, 0.1732], ["Ga", 0.25, 0.5, 0.1732], ["Ga", 0.5, 0.25, 0.1732], ["Ga", 0.75, 0.0, 0.1732], ["Ga", 0.5, 0.75, 0.1732], ["Ga", 0.75, 0.5, 0.1732], ["As", 0.125, 0.125, 0.1299], ["As", 0.375, 0.375, 0.1299], ["As", 0.125, 0.625, 0.1299], ["As", 0.375, 0.875, 0.1299], ["As", 0.625, 0.125, 0.1299], ["As", 0.875, 0.375, 0.1299], ["As", 0.625, 0.625, 0.1299], ["As", 0.875, 0.875, 0.1299], ["Ga", 0.9979, 0.0037, 0.0864], ["Ga", 0.2459, 0.2507, 0.0862], ["Ga", 0.0002, 0.5046, 0.0844], ["Ga", 0.2471, 0.7467, 0.0857], ["Ga", 0.5033, 0.0004, 0.0846], ["Ga", 0.7461, 0.2506, 0.0859], ["Ga", 0.4985, 0.5036, 0.0868], ["Ga", 0.7466, 0.7566, 0.083], ["As", 0.1267, 0.3775, 0.0404], ["As", 0.3695, 0.1244, 0.0442], ["As", 0.1217, 0.8783, 0.044], ["As", 0.3751, 0.6235, 0.0419], ["As", 0.6187, 0.3761, 0.0432], ["As", 0.8728, 0.1286, 0.0414], ["As", 0.6309, 0.8888, 0.0366], ["As", 0.8766, 0.6324, 0.0385], ["Ga", 0.9778, 0.2739, 0.0001], ["Ga", 0.2722, 0.9768, 0.0017], ["Ga", 0.9835, 0.7847, 0.9964], ["Ga", 0.2785, 0.4745, 0.9978], ["Ga", 0.4855, 0.253, 0.001], ["Ga", 0.7752, 0.0085, 0.988], ["Ga", 0.4783, 0.7741, 0.0006], ["Ga", 0.7581, 0.4857, 0.0017], ["O", 0.5475, 0.7239, 0.7397], ["Ti", 0.9548, 0.0897, 0.7452], ["Ti", 0.4243, 0.8723, 0.5141], ["O", 0.7088, 0.4524, 0.6326], ["O", 0.957, 0.8226, 0.8479], ["O", 0.911, 0.9843, 0.7847], ["O", 0.9956, 0.0561, 0.5651], ["Ti", 0.2603, 0.1847, 0.6186], ["O", 0.003, 0.3247, 0.5422], ["Ti", 0.7928, 0.3121, 0.6449], ["O", 0.83, 0.1366, 0.8466], ["O", 0.8783, 0.39, 0.9772], ["O", 0.2897, 0.6743, 0.7277], ["Al", 0.6398, 0.1395, 0.9234], ["Ti", 0.5941, 0.9125, 0.8606], ["O", 0.35, 0.5304, 0.675], ["Al", 0.1577, 0.337, 0.541], ["O", 0.5354, 0.6881, 0.9575], ["O", 0.4264, 0.5914, 0.6012], ["Ti", 0.4283, 0.3208, 0.7559], ["O", 0.6093, 0.597, 0.4592], ["O", 0.5645, 0.2747, 0.7355], ["Ti", 0.182, 0.7943, 0.744], ["Al", 0.9269, 0.1935, 0.5602], ["O", 0.6255, 0.777, 0.6097], ["Ti", 0.8683, 0.8372, 0.9122], ["O", 0.4416, 0.2778, 0.8081], ["Ti", 0.1118, 0.7803, 0.8326], ["Ti", 0.8795, 0.3708, 0.5023], ["O", 0.3434, 0.0805, 0.8364], ["Ti", 0.1527, 0.2789, 0.7511], ["O", 0.1435, 0.6416, 0.8515], ["O", 0.3781, 0.3516, 0.9743], ["O", 0.7534, 0.7361, 0.4942], ["O", 0.7144, 0.5159, 0.9473], ["O", 0.8792, 0.8115, 0.5592], ["O", 0.1986, 0.6168, 0.4638], ["Ti", 0.8648, 0.443, 0.9206], ["O", 0.3726, 0.2443, 0.8875], ["O", 0.1227, 0.1111, 0.7471], ["O", 0.5502, 0.0431, 0.8929], ["Al", 0.9185, 0.6748, 0.7115], ["O", 0.809, 0.6676, 0.6699], ["Al", 0.9508, 0.9223, 0.5907], ["O", 0.5838, 0.6336, 0.6738], ["O", 0.2372, 0.9985, 0.5934], ["O", 0.6618, 0.2228, 0.8092], ["O", 0.5308, 0.997, 0.4935], ["O", 0.6262, 0.2517, 0.8832], ["O", 0.4819, 0.9479, 0.572], ["O", 0.9447, 0.373, 0.6581], ["O", 0.2447, 0.5055, 0.9441], ["Ti", 0.1256, 0.9174, 0.9209], ["Ti", 0.1912, 0.566, 0.6908], ["Ti", 0.3795, 0.9742, 0.6157], ["O", 0.8918, 0.9708, 0.4745], ["O", 0.199, 0.887, 0.8693], ["O", 0.0686, 0.8342, 0.6074], ["O", 0.728, 0.9433, 0.5333], ["Ti", 0.4472, 0.6097, 0.7156], ["O", 0.2148, 0.3938, 0.8731], ["O", 0.579, 0.1673, 0.9696], ["Ti", 0.7136, 0.0839, 0.5079], ["O", 0.4683, 0.4846, 0.9048], ["Ti", 0.302, 0.4896, 0.6147], ["O", 0.7352, 0.8898, 0.8163], ["O", 0.673, 0.9035, 0.6903], ["O", 0.3034, 0.2348, 0.7283], ["Ti", 0.3821, 0.3978, 0.5091], ["O", 0.0125, 0.1958, 0.9521], ["O", 0.8341, 0.9612, 0.6228], ["O", 0.8369, 0.2002, 0.5148], ["O", 0.3575, 0.0683, 0.6637], ["O", 0.1851, 0.2023, 0.567], ["Ti", 0.4699, 0.1142, 0.5442], ["O", 0.5815, 0.0346, 0.8198], ["O", 0.5489, 0.7556, 0.5345], ["Ti", 0.6979, 0.7975, 0.56], ["O", 0.1036, 0.6505, 0.5459], ["Al", 0.8887, 0.5127, 0.7943], ["O", 0.1981, 0.2907, 0.8009], ["O", 0.923, 0.0184, 0.699], ["O", 0.9129, 0.5399, 0.7398], ["O", 0.2211, 0.3291, 0.4922], ["O", 0.2466, 0.8441, 0.7955], ["O", 0.1509, 0.1482, 0.6624], ["O", 0.7677, 0.4687, 0.8701], ["Ti", 0.2339, 0.2337, 0.8555], ["O", 0.3228, 0.0232, 0.5199], ["O", 0.4466, 0.4835, 0.7487], ["O", 0.991, 0.4921, 0.4844], ["O", 0.0421, 0.7725, 0.7779], ["O", 0.7838, 0.3932, 0.7945], ["O", 0.13, 0.431, 0.7174], ["O", 0.9878, 0.7394, 0.4762], ["Ti", 0.9454, 0.396, 0.7112], ["Ti", 0.3403, 0.4032, 0.9178], ["Ti", 0.6966, 0.6082, 0.632], ["O", 0.4118, 0.1476, 0.5955], ["Ti", 0.7514, 0.0652, 0.8066], ["O", 0.8271, 0.648, 0.8134], ["O", 0.9789, 0.9802, 0.9067], ["O", 0.0596, 0.7903, 0.9451], ["Ti", 0.4588, 0.7434, 0.5918], ["O", 0.8629, 0.2916, 0.8966], ["O", 0.6662, 0.1349, 0.4535], ["Ti", 0.8886, 0.8306, 0.5021], ["O", 0.0742, 0.6873, 0.7037], ["O", 0.1925, 0.0163, 0.9539], ["Ti", 0.8712, 0.8175, 0.7983], ["O", 0.9811, 0.2676, 0.7439], ["O", 0.8551, 0.6809, 0.9031], ["O", 0.8556, 0.8679, 0.9712], ["O", 0.6257, 0.1512, 0.5462], ["O", 0.7509, 0.4507, 0.5137], ["Al", 0.7679, 0.6265, 0.8628], ["O", 0.788, 0.1404, 0.7543], ["O", 0.8214, 0.7666, 0.7403], ["O", 0.7848, 0.3558, 0.7104], ["O", 0.3677, 0.8686, 0.98], ["O", 0.295, 0.333, 0.6309], ["O", 0.3678, 0.8194, 0.4685], ["Ti", 0.752, 0.3042, 0.8515], ["O", 0.6252, 0.6696, 0.8746], ["Ti", 0.5832, 0.5903, 0.9206], ["O", 0.452, 0.8542, 0.8512], ["O", 0.7289, 0.8829, 0.8957], ["O", 0.3289, 0.782, 0.5552], ["O", 0.3919, 0.8209, 0.6344], ["O", 0.2057, 0.9191, 0.713], ["Ti", 0.9551, 0.1474, 0.9063], ["O", 0.1208, 0.1072, 0.4758], ["Ti", 0.4932, 0.164, 0.8469], ["O", 0.1169, 0.8939, 0.5273], ["Ti", 0.1591, 0.7828, 0.5665], ["Al", 0.0761, 0.6228, 0.4942], ["O", 0.8402, 0.2497, 0.5989], ["O", 0.4115, 0.4182, 0.4571], ["O", 0.0091, 0.4634, 0.8199], ["Al", 0.0951, 0.4946, 0.8622], ["O", 0.8652, 0.3427, 0.4467], ["O", 0.2655, 0.44, 0.5587], ["Ti", 0.2368, 0.0809, 0.7008], ["Ti", 0.7141, 0.2876, 0.7563], ["Al", 0.3215, 0.9245, 0.8368], ["O", 0.0044, 0.4871, 0.9065], ["O", 0.0997, 0.1717, 0.8745], ["Ti", 0.7815, 0.0155, 0.6695], ["O", 0.7141, 0.6233, 0.5694], ["O", 0.4309, 0.2509, 0.5181], ["O", 0.7832, 0.0917, 0.938], ["O", 0.1681, 0.5561, 0.6351], ["Ti", 0.6747, 0.7549, 0.7078], ["Ti", 0.6408, 0.572, 0.5184], ["O", 0.5104, 0.4952, 0.5282], ["O", 0.7352, 0.166, 0.6649], ["Ti", 0.1701, 0.0437, 0.5352]]}, "definitions": "The barrier for holes is the channel's valence edge less the insulator's, and that for electrons is the insulator's conduction edge less the channel's. By our own rule, the glass's valence edge passes over one filled level for every 20 anions, which in oxides usually puts it 0.2 to 0.7 eV under the highest, and with nitrogen can put it further. Its conduction edge passes over up to as many empty levels that are spread over fewer than ten atoms.", "run_times": ["r²SCAN and HSE06 on the channel's crystal in our DFT code (8 atoms): 46 s on 16 vCPUs (Intel Xeon).", "melt, quench and vibrations of the glass with PET-MAD, 6 runs (116 atoms): 2,775 to 2,867 s each on 4 vCPUs (AMD EPYC).", "r²SCAN relaxation of the glass in our DFT code, 6 runs (116 atoms): 217 to 786 s each on 16 vCPUs (AMD EPYC, Intel Xeon).", "levels of the glass in our DFT code, once with HSE06 and twice with dielectric-dependent PBE0, 6 runs (116 atoms): 371 to 501 s each on 16 vCPUs (AMD EPYC, Intel Xeon).", "melt and quench of the insulator on the channel with PET-MAD, 10 runs (245 atoms): 819 to 1,539 s each on 16 vCPUs (AMD EPYC, Intel Xeon).", "r²SCAN relaxation of the stack in our DFT code, 10 runs (245 atoms): 288 to 1,048 s each on 16 vCPUs (AMD EPYC, Intel Xeon)."]}